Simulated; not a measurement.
{"formula": "BaPdO2", "space_group": "Cmcm", "property": "refractive index and optical absorption", "method": {"name": "r²SCAN by independent particles, moved to HSE06's gap, without excitons, local fields, phonons or spin–orbit coupling", "program": "dft", "known_error": "In our tests on 54 crystals with direct gaps over 1.2 eV, it missed the refractive index measured below the gap by 3% on average, while Abbe numbers were about a quarter too high, and absorption near the edge was often only half the measured."}, "notes": ["The onsets share the error of HSE06's gap. We have no test on such crystals, and in our tests on nine compounds of Pd, Pt or Ir without moments, none an oxide, fluoride or chloride, HSE06 missed the measured gap by 0.3 eV on average, either way."], "caution": "Some of these results are doubtful; see the notes after them.", "values": {"refractive_index_at_long_wavelengths": 2.18, "electronic_permittivity": 4.77, "refractive_index_at_589_nm": 2.29, "refractive_index_at_589_nm_by_polarisation": {"along a": 2.25, "along b": 2.12, "along c": 2.49}, "birefringence_at_long_wavelengths": 0.277, "birefringence_at_589_nm": 0.375, "abbe_number": null, "onset_of_direct_absorption_at_1_per_μm_eV": 2.73, "onset_above_band_gap_eV": 0.32, "onset_of_direct_absorption_at_10_per_μm_eV": 3.93, "direct_absorption_at_589_nm_per_μm": 0, "efficiency_of_an_ideal_solar_cell_0.5_μm_thick_by_direct_absorption_percent": 7.3}, "structure": {"cell": {"a": 5.855, "b": 9.1, "c": 5.294}, "sites": [["Ba", "4c", 0, 0.3467, 0.25], ["Pd", "4a", 0, 0, 0], ["O", "8g", 0.2305, 0.0857, 0.25]], "relaxed_in": "r²SCAN", "starting_structure": "a calculated one from the Alexandria database"}, "ground_state": {"method": "r²SCAN", "program": "dft", "energy_above_hull_meV_per_atom": 31, "magnetic_order": "none"}, "notes_on_the_results": {"notes": ["Every transition is moved up by 1.34 eV, which makes the least direct gap 2.61 eV, as in HSE06. The band gap in HSE06 is 2.41 eV, and without phonons nothing is absorbed between the two.", "The transition across r²SCAN's least direct gap, at Γ, is forbidden or nearly so: its Kane energy 2|p|²/m is under 0.01 eV. The first transition at that point whose mean Kane energy is 1 eV or more lies 2.66 eV higher.", "Some polarisation reaches 1 per μm at 2.64 eV, and at 3.37 eV all of them do, a spread of 0.73 eV. By axis, it is first reached at 3.21 eV along a, 3.37 eV along b and 2.64 eV along c.", "Up to 10 eV, the mean ε₂, smoothed by 0.1 eV, has peaks of 4.4 at 4.6 eV, 4.7 at 5.5 eV, 4.7 at 6.0 eV and 5.7 at 6.7 eV.", "The mean index rises by 0.1103 from 656 to 486 nm, for an Abbe number of 11.7, which doesn't count, since the crystal absorbs at or near those wavelengths.", "Sunlight (AM1.5G) offers 7.4 mA/cm² above the band gap of 2.41 eV, of which a film 500 nm thick on a mirror, with no reflection at its front, absorbs 3.8 by direct transitions. With only the radiative loss of a perfect absorber with that gap, a film's efficiency would be 7.3%. That is as uncertain as the absorption near the edge.", "The shift exceeds the gap that it corrects, so the strength of the absorption near the edge is uncertain.", "The remaining notes are on the crystal's structure and ground state.", "The crystal lies 31 meV per atom above another structure of this formula, one from our own calculations in space group Pnma.", "In our tests on compounds of Rh, Ir, Pd, Pt or Au with oxygen or a halogen, so narrow a gap in r²SCAN was typically 45 to 65% narrower than HSE06's, which may itself be too wide."]}, "run_times": {"this_property": ["HSE06 single point with band energies (8 atoms, 5×5×5 k-mesh, bands at 6 k-points): 15 s on 16 vCPUs (AMD EPYC).", "r²SCAN single point with independent-particle optics (8 atoms, 120 k-points, 60-point k-mesh for the optics, 89 bands, k·p interpolation between the k-points): 41 s on 4 vCPUs (AMD EPYC).", "r²SCAN single point with independent-particle optics (8 atoms, 120 k-points, 1 k-point for the optics, 32 empty bands): 11 s on 4 vCPUs (AMD EPYC).", "Together these used 7.5 vCPU-minutes."]}}